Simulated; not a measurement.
{"series": "Ions by the loss of Cl from Si(CF3)Clₙ, in the gas", "what_changes": "the number of Cl ligands, n", "about": "These values are gathered from the members' own records, and the series may have further members that aren't given here. A pair of members is compared in the methods that have both. The methods disagree on it if two put it in opposite orders, each by more than any stated margin, and it's otherwise too close to tell if one is within that margin. Signs are counted likewise. A percentage is null where the mean size is within the margin. Agreement between methods doesn't show that they're right.", "quantities": [{"quantity": "the threshold at 0 K of dissociative attachment, with the electron on what is lost, in eV", "methods_and_checks": ["A threshold is the least energy that an electron has to bring for the parts at rest, with no barrier or resonance calculated, and a negative one means that the step gives out energy. Single points in PySCF, in a triple-zeta basis with diffuse functions (quadruple zeta for CCSD(T)), on ωB97X-D3(BJ) structures, with a shared spin–orbit shift and, unless the value is vertical, zero-point energy. A member may never have been made. Each ion has the lowest form that any start reached. Other isomers weren't searched for, and may lie lower. Thresholds of attachment aren't checked against measurements."], "members": [{"member": "e⁻ + Si(CF3)Cl → Si(CF3) + Cl⁻", "ωB97M-V": 1.0, "PBE0-D3(BJ)": 0.92, "r²SCAN-D4": 0.9, "B2GP-PLYP-D3(BJ)": 0.91, "CCSD(T)": 0.92}, {"member": "e⁻ + Si(CF3)Cl2 → Si(CF3)Cl + Cl⁻", "ωB97M-V": -0.47, "PBE0-D3(BJ)": -0.11, "r²SCAN-D4": 0.0, "B2GP-PLYP-D3(BJ)": -0.28, "CCSD(T)": -0.37}, {"member": "e⁻ + Si(CF3)Cl3 → Si(CF3)Cl2 + Cl⁻", "ωB97M-V": 1.22, "PBE0-D3(BJ)": 1.1, "r²SCAN-D4": 1.04, "B2GP-PLYP-D3(BJ)": 1.16, "CCSD(T)": 1.23}], "agreement": {"margin": 0.05, "all methods": {"on_each_member's_sign": {"agree": 2, "disagree": 0, "too_close_to_tell": 1}, "on_each_pair's_order": {"agree": 3, "disagree": 0}}, "PBE0-D3(BJ) against ωB97M-V": {"on_each_member's_sign": {"agree": 3, "disagree": 0}, "on_each_pair's_order": {"agree": 3, "disagree": 0}, "mean_difference": 0.0533, "mean_absolute_difference_as_percent_of_the_mean_size": 20.8, "mean_absolute_difference_in_changes_between_members_as_percent_of_their_mean_size": 28.4}, "r²SCAN-D4 against ωB97M-V": {"on_each_member's_sign": {"agree": 2, "disagree": 0, "too_close_to_tell": 1}, "on_each_pair's_order": {"agree": 3, "disagree": 0}, "mean_difference": 0.0633, "mean_absolute_difference_as_percent_of_the_mean_size": 27.9, "mean_absolute_difference_in_changes_between_members_as_percent_of_their_mean_size": 38.5}, "B2GP-PLYP-D3(BJ) against ωB97M-V": {"on_each_member's_sign": {"agree": 3, "disagree": 0}, "on_each_pair's_order": {"agree": 3, "disagree": 0}, "mean_difference": 0.0133, "mean_absolute_difference_as_percent_of_the_mean_size": 12.6, "mean_absolute_difference_in_changes_between_members_as_percent_of_their_mean_size": 16.6}, "CCSD(T) against ωB97M-V": {"on_each_member's_sign": {"agree": 3, "disagree": 0}, "on_each_pair's_order": {"agree": 3, "disagree": 0}, "mean_difference": 0.01, "mean_absolute_difference_as_percent_of_the_mean_size": 7.1, "mean_absolute_difference_in_changes_between_members_as_percent_of_their_mean_size": 10.7}}}, {"quantity": "the threshold at 0 K of dissociative ionisation, in eV", "methods_and_checks": ["A threshold is the least energy that an electron has to bring for the parts at rest, with no barrier or resonance calculated, and a negative one means that the step gives out energy. Single points in PySCF, in a triple-zeta basis with diffuse functions (quadruple zeta for CCSD(T)), on ωB97X-D3(BJ) structures, with a shared spin–orbit shift and, unless the value is vertical, zero-point energy. A member may never have been made. Each ion has the lowest form that any start reached. Other isomers weren't searched for, and may lie lower. The check that follows covers only the members that are marked as within it. On 16 measured thresholds of dissociative ionisation (of halomethanes, three hydrides and three carbonyls), ωB97M-V is off by a mean of 0.25 eV (2.1%), which passes the limit of 3% that was set beforehand, as do its trends."], "members": [{"member": "e⁻ + Si(CF3)Cl → Si(CF3)⁺ (rearranged) + Cl + 2 e⁻", "note": "Si(CF3)⁺ has 1 stretched or broken C–F bond (2.72 Å) and 1 new Si–F contact at a bonding distance (1.57 Å). So this value isn't comparable with an intact ion's.", "ωB97M-V": 10.95, "PBE0-D3(BJ)": 11.22, "r²SCAN-D4": 11.22, "B2GP-PLYP-D3(BJ)": 10.96, "CCSD(T)": 11.03}, {"member": "e⁻ + Si(CF3)Cl2 → Si(CF3)Cl⁺ + Cl + 2 e⁻", "ωB97M-V": 12.63, "PBE0-D3(BJ)": 12.71, "r²SCAN-D4": 12.75, "B2GP-PLYP-D3(BJ)": 12.7, "CCSD(T)": 12.78}, {"member": "e⁻ + Si(CF3)Cl3 → Si(CF3)Cl2⁺ + Cl + 2 e⁻", "ωB97M-V": 12.94, "PBE0-D3(BJ)": 12.89, "r²SCAN-D4": 12.92, "B2GP-PLYP-D3(BJ)": 12.89, "CCSD(T)": 12.99}], "agreement": {"margin": 0.05, "all methods": {"on_each_member's_sign": {"agree": 3, "disagree": 0}, "on_each_pair's_order": {"agree": 3, "disagree": 0}}, "PBE0-D3(BJ) against ωB97M-V": {"on_each_member's_sign": {"agree": 3, "disagree": 0}, "on_each_pair's_order": {"agree": 3, "disagree": 0}, "mean_difference": 0.1, "mean_absolute_difference_as_percent_of_the_mean_size": 1.1, "mean_absolute_difference_in_changes_between_members_as_percent_of_their_mean_size": 16.1}, "r²SCAN-D4 against ωB97M-V": {"on_each_member's_sign": {"agree": 3, "disagree": 0}, "on_each_pair's_order": {"agree": 3, "disagree": 0}, "mean_difference": 0.123, "mean_absolute_difference_as_percent_of_the_mean_size": 1.1, "mean_absolute_difference_in_changes_between_members_as_percent_of_their_mean_size": 14.6}, "B2GP-PLYP-D3(BJ) against ωB97M-V": {"on_each_member's_sign": {"agree": 3, "disagree": 0}, "on_each_pair's_order": {"agree": 3, "disagree": 0}, "mean_difference": 0.01, "mean_absolute_difference_as_percent_of_the_mean_size": 0.4, "mean_absolute_difference_in_changes_between_members_as_percent_of_their_mean_size": 6.0}, "CCSD(T) against ωB97M-V": {"on_each_member's_sign": {"agree": 3, "disagree": 0}, "on_each_pair's_order": {"agree": 3, "disagree": 0}, "mean_difference": 0.0933, "mean_absolute_difference_as_percent_of_the_mean_size": 0.8, "mean_absolute_difference_in_changes_between_members_as_percent_of_their_mean_size": 5.0}}}, {"quantity": "the threshold at 0 K of dissociative attachment, with the electron on what remains, in eV", "methods_and_checks": ["A threshold is the least energy that an electron has to bring for the parts at rest, with no barrier or resonance calculated, and a negative one means that the step gives out energy. Single points in PySCF, in a triple-zeta basis with diffuse functions (quadruple zeta for CCSD(T)), on ωB97X-D3(BJ) structures, with a shared spin–orbit shift and, unless the value is vertical, zero-point energy. A member may never have been made. Each ion has the lowest form that any start reached. Other isomers weren't searched for, and may lie lower. Thresholds of attachment aren't checked against measurements."], "members": [{"member": "e⁻ + Si(CF3)Cl → Si(CF3)⁻ + Cl", "ωB97M-V": 2.82, "PBE0-D3(BJ)": 2.49, "r²SCAN-D4": 2.41, "B2GP-PLYP-D3(BJ)": 2.6, "CCSD(T)": 2.55}, {"member": "e⁻ + Si(CF3)Cl2 → Si(CF3)Cl⁻ + Cl", "ωB97M-V": 1.46, "PBE0-D3(BJ)": 1.55, "r²SCAN-D4": 1.62, "B2GP-PLYP-D3(BJ)": 1.48, "CCSD(T)": 1.4}, {"member": "e⁻ + Si(CF3)Cl3 → Si(CF3)Cl2⁻ + Cl", "ωB97M-V": 1.65, "PBE0-D3(BJ)": 1.73, "r²SCAN-D4": 1.8, "B2GP-PLYP-D3(BJ)": 1.68, "CCSD(T)": 1.66}], "agreement": {"margin": 0.05, "all methods": {"on_each_member's_sign": {"agree": 3, "disagree": 0}, "on_each_pair's_order": {"agree": 3, "disagree": 0}}, "PBE0-D3(BJ) against ωB97M-V": {"on_each_member's_sign": {"agree": 3, "disagree": 0}, "on_each_pair's_order": {"agree": 3, "disagree": 0}, "mean_difference": -0.0533, "mean_absolute_difference_as_percent_of_the_mean_size": 8.4, "mean_absolute_difference_in_changes_between_members_as_percent_of_their_mean_size": 30.9}, "r²SCAN-D4 against ωB97M-V": {"on_each_member's_sign": {"agree": 3, "disagree": 0}, "on_each_pair's_order": {"agree": 3, "disagree": 0}, "mean_difference": -0.0333, "mean_absolute_difference_as_percent_of_the_mean_size": 12.1, "mean_absolute_difference_in_changes_between_members_as_percent_of_their_mean_size": 41.9}, "B2GP-PLYP-D3(BJ) against ωB97M-V": {"on_each_member's_sign": {"agree": 3, "disagree": 0}, "on_each_pair's_order": {"agree": 3, "disagree": 0}, "mean_difference": -0.0567, "mean_absolute_difference_as_percent_of_the_mean_size": 4.6, "mean_absolute_difference_in_changes_between_members_as_percent_of_their_mean_size": 18.4}, "CCSD(T) against ωB97M-V": {"on_each_member's_sign": {"agree": 3, "disagree": 0}, "on_each_pair's_order": {"agree": 3, "disagree": 0}, "mean_difference": -0.107, "mean_absolute_difference_as_percent_of_the_mean_size": 5.7, "mean_absolute_difference_in_changes_between_members_as_percent_of_their_mean_size": 20.6}}}]}